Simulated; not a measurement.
{"formula": "Ge3TeSe2", "space_group": "P3m1", "property": "phonon spectrum", "method": {"name": "harmonic phonons by finite displacements in r²SCAN+rVV10", "program": "The DFT code for the forces and phonopy 4.13 for the interpolation, with our own scripts for the force constants and sums", "known_error": "In our tests of r²SCAN on insulators without moments, the highest optical frequency at Γ, without any longitudinal shift, was typically 1.3% from the measured one (91 crystals) and the entropy at 298 K 1.2% (62), with nine in ten within about 6 and 4%, but one soft polar mode was 30% too low."}, "notes": ["The force constants are from frozen waves at 8 distinct wavevectors, on a superlattice that is at least 13 Å across.", "The LO–TO splitting is from Born charges and ε∞ found by perturbation theory with r²SCAN.", "The sums over the modes are given whether or not the crystal survives to each temperature, and leave out anharmonicity and thermal expansion.", "An instability between the calculated wavevectors could be missed, as could a weak one to a uniform strain.", "The Debye temperature is that of a Debye spectrum with the same mean frequency, and can lie far from the usual one, which rests on the sound waves.", "The values leave out spin–orbit coupling.", "The remaining notes are on the crystal's structure and ground state.", "Without spin–orbit coupling, a narrow gap in r²SCAN+rVV10 of a compound of Sb, Te, Hg or Tl can be too wide as well as too narrow.", "With spin–orbit coupling a gap in r²SCAN+rVV10 is usually too narrow, so it needn't be nearer the real one than the gap without."], "caution": "Some of these results are doubtful; see the notes after them.", "structure": {"cell": {"a": 4.007, "c": 10.456}, "sites": [["Ge", "1a", 0, 0, 0], ["Ge", "1b", "1/3", "2/3", 0.323], ["Ge", "1c", "2/3", "1/3", 0.6801], ["Te", "1a", 0, 0, 0.4702], ["Se", "1b", "1/3", "2/3", 0.8038], ["Se", "1c", "2/3", "1/3", 0.1246]], "relaxed_in": "r²SCAN+rVV10", "starting_structure": "a calculated one from the Open Quantum Materials Database"}, "values": {"has_imaginary_modes": false, "highest_frequency_cm-1": 204, "optical_frequencies_at_gamma_cm-1": [56, 56, 62, 62, 77, 89, 98, 98, 152, 152, 154, 154, 161, 202, 204], "frequencies_at_zone_boundary_cm-1": {"A": [32, 32, 36, 36, 43, 50, 69, 69, 99, 124, 124, 133, 133, 158, 158, 195, 198, 204], "M": [62, 65, 75, 80, 85, 89, 94, 95, 103, 107, 117, 136, 145, 146, 152, 154, 186, 190], "L": [62, 66, 69, 76, 84, 88, 99, 102, 104, 111, 124, 126, 141, 149, 157, 164, 167, 195]}, "dispersion_cm-1": {"(ζ, 0, 0)": {"ζ = 0": [0, 0, 0, 56, 56, 62, 62, 77, 89, 98, 152, 152, 154, 154, 161, 175, 202, 204], "ζ = 1/8*": [21, 27, 46, 50, 51, 61, 67, 85, 92, 108, 148, 148, 150, 150, 160, 179, 196, 199], "ζ = 1/4*": [47, 48, 51, 57, 65, 74, 82, 87, 101, 123, 134, 136, 144, 145, 157, 178, 185, 193], "ζ = 3/8*": [54, 60, 68, 74, 78, 78, 84, 102, 108, 110, 131, 136, 139, 144, 156, 158, 186, 190], "ζ = 1/2": [62, 65, 75, 80, 85, 89, 94, 95, 103, 107, 117, 136, 145, 146, 152, 154, 186, 190]}, "(ζ, ζ, 0)": {"ζ = 0": [0, 0, 0, 56, 56, 62, 62, 77, 89, 98, 152, 152, 154, 154, 161, 175, 202, 204], "ζ = 1/6": [48, 57, 62, 66, 71, 72, 89, 90, 96, 122, 128, 134, 142, 143, 156, 178, 183, 189], "ζ = 1/4*": [65, 71, 75, 78, 81, 90, 92, 96, 111, 117, 121, 131, 139, 141, 158, 167, 171, 181], "ζ = 1/3": [73, 82, 85, 90, 91, 92, 95, 96, 102, 110, 112, 127, 147, 148, 152, 166, 169, 170], "ζ = 1/2": [62, 65, 75, 80, 85, 89, 94, 95, 103, 107, 117, 136, 145, 146, 152, 154, 186, 190]}, "(0, 0, ζ)": {"ζ = 0": [0, 0, 0, 56, 56, 62, 62, 77, 89, 98, 98, 152, 152, 154, 154, 186, 202, 204], "ζ = 1/8*": [9, 9, 12, 53, 53, 64, 64, 73, 92, 101, 101, 149, 149, 155, 155, 187, 202, 204], "ζ = 1/4*": [18, 18, 24, 48, 48, 66, 66, 66, 95, 108, 108, 145, 145, 157, 157, 190, 201, 204], "ζ = 3/8*": [26, 26, 35, 42, 42, 57, 68, 68, 98, 118, 118, 139, 139, 158, 158, 193, 200, 203], "ζ = 1/2": [32, 32, 36, 36, 43, 50, 69, 69, 99, 124, 124, 133, 133, 158, 158, 195, 198, 204]}}, "density_of_states": {"bin_width_cm-1": 20, "percent_of_modes": [0, 2, 8, 18, 17, 9, 12, 19, 6, 8, 0]}, "mean_frequency_cm-1": 113, "mean_frequency_by_element_cm-1": {"Ge": 115, "Te": 104, "Se": 115}, "debye_temperature_of_the_mean_frequency_K": 218, "widest_gap_cm-1": 0, "zero_point_energy_meV_per_atom": 21.1, "vibrational_free_energy_meV_per_atom": {"50 K": 20, "100 K": 14, "200 K": -13, "298 K": -52, "600 K": -215, "1000 K": -491}, "vibrational_entropy_J_per_K_mol_atoms": {"50 K": 6.6, "100 K": 17.7, "200 K": 32.9, "298 K": 42.5, "600 K": 59.7, "1000 K": 72.3}, "isochoric_heat_capacity_J_per_K_mol_atoms": {"50 K": 11.8, "100 K": 19.8, "200 K": 23.4, "298 K": 24.2, "600 K": 24.8, "1000 K": 24.9}, "isochoric_specific_heat_at_298_K_J_per_g_K": 0.289, "mean_on_site_force_constant_N_per_m": {"Ge": 66, "Te": 96, "Se": 69}, "rms_displacement_along_one_axis_at_298_K_Å": null, "rms_displacement_along_one_axis_at_0_K_Å": null, "rms_displacement_by_axis_at_298_K_Å": null}, "ground_state": {"method": "r²SCAN+rVV10", "program": "dft", "energy_above_hull_meV_per_atom": 55, "magnetic_order": "none"}, "notes_on_the_results": {"notes": ["No mode is imaginary at the wavevectors that were calculated. Between them the interpolation dips to 9i cm⁻¹ in a few modes, which is probably its own error.", "The optical frequencies at Γ are without the shift of the longitudinal modes, which takes none above the highest.", "The zone's boundary is listed only where a wave doubles the cell. The softest mode there has 47% of its kinetic energy on Ge, 39% on Te and 14% on Se, and moves the atoms mostly perpendicular to c. Ge moves furthest.", "The spectrum has no gap wider than 6 cm⁻¹.", "The displacements are unsettled and may be far off, and the sums at 50 to 200 K are less sure than the rest, since they rest on the longest waves, which the interpolation makes too soft.", "The dispersion's lines are in the reciprocal axes of the conventional cell, and run from Γ up to the wave that doubles the primitive cell. A point with * is interpolated, which is least sure for the lowest branches, and can make a real mode imaginary. At ζ = 0 the longitudinal modes have their shift for that direction. Here the interpolation may well make the lowest modes too soft."]}, "run_times": {"this_property": ["r²SCAN+rVV10 single point (6 atoms, 432 k-points): 19 s on 4 vCPUs (AMD EPYC).", "r²SCAN+rVV10 single point, 72 runs: from 11 s (6 atoms, 432 k-points) to 1.7 min (36 atoms, 72 k-points) on 16 vCPUs (AMD EPYC), summing to 48 min.", "r²SCAN DFPT permittivity and Born charges with their ground state (6 atoms, 243 k-points, 1,125-point k-mesh for the density and further k-points of its own for the field's response): 4.5 min on 4 vCPUs (AMD EPYC).", "phonopy, phonon spectrum and thermal properties from given force constants (6 atoms): 2 s on 4 vCPUs (AMD EPYC).", "phonopy, phonon density of states from given force constants (6 atoms): 2 s on 4 vCPUs (AMD EPYC).", "phonopy, phonon dispersion from given force constants (6 atoms): 1 s on 4 vCPUs (AMD EPYC).", "Together these used 13 vCPU-hours."]}}